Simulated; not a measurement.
{"formula": "Y4GeTe4", "space_group": "C2/m", "property": "point defect", "of": {"defect": "Gd on Y's site", "site": ["Y", "4i", 0.4102, 0, 0.0944]}, "method": {"name": "r²SCAN+rVV10 supercell at one k-point, searched from several starting structures in PBEsol, corrected for its size, and set against HSE06's band edges, with the 4f electrons of Gd held in the core, as many as Gd³⁺ has", "program": "VASP 6.6.1, with our DFT code for the band edges and the permittivity, and pydefect 0.10.1 for the correction", "known_error": "This sort of defect wasn't checked systematically, but donors' levels deeper than 0.1 eV were 0.4 eV from measured ones on average, and anion vacancies' 0.6 eV; any level at which the 4f shell of Gd gains or loses an electron is missing, and so is any charge that needs one; formation energies were 0.5 eV off for Schottky and Frenkel pairs, nearly all in halides, and a like calculation of neutral oxygen vacancies was 0.8 eV off; those tests had no host whose gap r²SCAN closes."}, "notes": ["An electron that might trap itself beside it wasn't sought. Only the nearest neighbours are listed, so longer bonds may be left out."], "caution": "Some of these results are doubtful; see the notes after them.", "structure": {"cell": {"a": 14.326, "b": 4.29, "c": 10.53, "beta": 120.02}, "sites": [["Y", "4i", 0.1922, 0, 0.2917], ["Y", "4i", 0.4102, 0, 0.0944], ["Ge", "2a", 0, 0, 0], ["Te", "4i", 0.1945, 0, 0.7979], ["Te", "4i", 0.3987, 0, 0.5952]], "relaxed_in": "r²SCAN+rVV10", "starting_structure": "a guess, made by putting other elements into another crystal's structure, and relaxing or resizing it with learned potentials"}, "values": {"stable_charges": null, "transition_levels": null, "formation_energy_with_fermi_level_at_valence_band_top_eV": null, "formation_energy_with_fermi_level_in_mid_gap_eV": null}, "ground_state": {"method": "r²SCAN+rVV10", "program": "our DFT code", "energy_above_hull_meV_per_atom": 0, "magnetic_order": "none"}, "notes_on_the_results": {"notes": ["Charges from +2 to −2 were calculated, in a supercell of 54 atoms whose images lie 11.3 Å apart. There, at one mean-value k-point, away from Γ, VASP relaxed 16 defect structures with PBEsol, and then, with r²SCAN+rVV10, the best at each charge that the defect held. A relaxation stops, often at its first step in the second functional, once it is predicted to gain under 4 meV more in the first or 8 meV in the second, and that gain is counted. One that runs out of steps may have up to 50 meV left. The size correction (after Kumagai and Oba) uses a static permittivity of 17 to 24 by axis, from our DFT code's perturbation theory with r²SCAN. That functional gives this crystal next to no gap, so the permittivity is a rough one, from a coarse k-mesh that avoids the points of high symmetry. Of two sites it is on the one that is lowest at a charge of 0, by 0.01 eV in PBEsol. Its other charges were started only there, and on another site its levels may differ.", "The band edges are HSE06's, by our DFT code, 0.2 eV apart. Aligned by the mean electrostatic potential, HSE06's valence-band top lies 0.13 eV below r²SCAN+rVV10's, and its conduction-band bottom 0.05 eV above r²SCAN+rVV10's, whose gap is 0.00 eV with the supercell's settings. Since its bands meet or nearly do, r²SCAN+rVV10's edges needn't be the same states as HSE06's, so whatever rests on them is rough. Spin–orbit coupling is left out, and may narrow that gap by up to a few tenths of an eV. Unless it is said below, a deep level stays put while those edges move, so its depth changes by that edge's shift.", "The defect's levels aren't settled, since not every starting structure settled in the search for a distortion that traps a hole there.", "What follows is what came out all the same, and none of it is settled. The states that are counted give no level in the gap.", "At a charge of 0, it has 2 Ge at 2.92 Å and 4 Te at 3.05 to 3.15 Å, where Y had 2 Ge at 2.92 Å and 4 Te at 3.04 to 3.14 Å.", "Formation energy, not settled: −0.11 eV with the Fermi level in mid-gap (−0.11 eV at the valence-band top and −0.11 eV at the conduction-band bottom), under the conditions of growth that favour the defect most, with chemical potentials, counted from the elements at 0 K, of −2.06 eV for Gd and −2.17 eV for Y, in equilibrium with elemental Ge and solid Gd₅GeTe₅ (structure by analogy). Where the energy is below zero, the defect would form until it had moved the Fermi level.", "The 4f electrons of Gd are held in the core, so any band edge, level or trapping that they would bring is left out. Not every starting structure settled in the search for a distortion that traps a hole at a charge of 0, so a lower state at a charge of +1 may have been missed.", "The remaining notes are on the crystal's structure and ground state.", "The ground state's bands, in r²SCAN+rVV10, touch or overlap only slightly, and that functional can close a real gap."]}, "run_times": {"this_property": ["Our DFT code, r²SCAN single point (9 atoms, 36 k-points): 16 s on 4 vCPUs (Intel Xeon).", "Our DFT code, r²SCAN single point (9 atoms, 300 k-points): 16 s on 16 vCPUs (Intel Xeon).", "Our DFT code, r²SCAN single point with band energies, 2 runs (9 atoms, 180 k-points): 9 s (bands at 27 k-points) and 21 s (bands at 233 k-points) on 16 vCPUs.", "Our DFT code, r²SCAN single point with band energies (9 atoms, 81 k-points, bands at 4 k-points): 22 s on 4 vCPUs (Intel Xeon).", "Our DFT code, HSE06 single point with band energies, 2 runs (9 atoms, 81 k-points, bands at 5 k-points): 3.5 to 4.8 min each on 16 vCPUs.", "Our DFT code, r²SCAN DFPT permittivity and Born charges with their ground state (9 atoms, 30 k-points): 2.5 min on 16 vCPUs (Intel Xeon).", "Our DFT code, r²SCAN DFPT Γ-point phonons with their ground state (9 atoms, 30 k-points): 4.7 min on 16 vCPUs (AMD EPYC).", "pydefect, finite-size charge corrections, 12 runs: 2 to 3 s each on 4 vCPUs, summing to 30 s.", "Its runs, timed or not, include those on the perfect crystal, and any on an element, but not those behind its hull of competing phases."]}}